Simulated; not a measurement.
{"title": "Ligand's decomposition on a metal, on bare Ir(111): first NMe₂ is adsorbed alone; and in this step it breaks at its N–C bond", "sort": "ligand's decomposition on a metal", "process": "Steps of this sort occur in chemical vapour and atomic layer deposition. These molecules and this surface are one of many combinations that were calculated for comparison, and need not be a working process.", "equation": "NMe₂* → NMe* + CH₃*", "notation": "A star marks what is bound to the surface.", "surface": "bare Ir(111), carrying the product of HNMe₂ → NMe₂* + H", "molecules": ["HNMe₂, dimethylamine"], "series": [{"series": "on several surfaces: first NMe₂ is adsorbed alone; and in this step it breaks at its N–C bond", "what_changes": "the surface", "here": "bare Ir(111)"}], "method": {"slab": "The slab was cut from the bulk crystal, with 4 atomic layers. The lowest 2 are held at the bulk's places. The cell has r²SCAN+rVV10's own lattice constants. For this record DFT relaxed all but the 32 held atoms of the slab's 73 (Ir₆₄C₂H₆N), in a periodic cell of 10.84 by 10.84 Å at 120° (1.02 nm²) that is 22.5 Å high.", "dft": "Plane-wave PAW DFT in our DFT code, with a cutoff of 570 eV (around which the plane waves fade out), a 3×3 mesh of k-points shifted from Γ by 0.5 and 0.5 of a step, Gaussian smearing of 0.2 eV and a dipole correction. Structures were converged on r²SCAN+rVV10's own forces, to 0.03 eV/Å unless a doubt says otherwise, by our optimiser, in which a learned potential only chooses the next point. Each energy is then a single point with a search for lower electronic states, magnetic ones included. The values in rev-vdW-DF2 and RPBE are such single points on r²SCAN+rVV10's structures, and not those methods' own minima or saddles. RPBE has no dispersion term, so can put a state that dispersion binds, as it does a large adsorbed molecule, far too high.", "search": "Paths were searched with the potential PET-MAD (PET-MAD-S 1.6, learned from r²SCAN without spin), with D3(BJ) added. From 6 choices of reacting atoms it relaxed 207 poses with the bonds half made, tried to climb from 19 of them to saddles, and drove the bonds from 20 other starts, and found 26 paths, repeats included. The choices were of these sorts: with the ligand's C brought to an Ir atom bonded to nine Ir; with the ligand's C brought to an Ir atom bonded to nine Ir and one N. A second learned potential made 138 further searches for saddles. 6 of the lowest paths were then tried in DFT. The record gives one that runs downhill from the gas if there is one, and otherwise the lowest, preferring those without side reactions. Each saddle has a negative curvature in DFT, and was followed down on both sides. A lower path, or another reaction altogether, may exist.", "zero_point_terms": "They are harmonic, from the vibrations of 11 atoms at and around the reacting bonds, with all the others held. Each is for r²SCAN+rVV10's own states, and needn't suit a method whose value is between others.", "warnings": "The optimiser's points go through the program's interface for dynamics, which can warn of a trajectory's energy whenever the search jumps to an unrelated structure. A real change of electronic state at a given structure shows against its single point, and is then listed as a doubt."}, "known_errors": ["This sort of step hasn't been checked against measurements. Where 17 of our saddles' energies from the gas were set against experiments, mostly for small molecules on silicon and metals, r²SCAN+rVV10 was off by 0.38 eV on average (70% of their mean size), and too low in 16. On the same structures the error was 0.30 eV (55%) in rev-vdW-DF2, 0.28 eV (51%) in RPBE.", "In 97 random steps of this kind, searched with one potential, a second search with twice the tries found a path more than 0.1 eV lower, or one with no barrier, in 16, where barriers averaged 0.9 eV. Three slower ones hadn't ended, and neither search can find a mechanism that wasn't among its routes.", "On our structures, mostly of non-metals, VASP's single points repeated 133 of r²SCAN+rVV10's barriers to 0.008 eV on average (1% of their mean size), and 159 reaction energies to 0.012 eV (1%). A finer k-mesh moved such values by under 0.01 eV on average (under 1%), and by 0.17 eV at most.", "Energies are electronic ones, extrapolated to no smearing, with no zero-point, thermal or entropy terms and no spin–orbit coupling. They hold for this slab and coverage, and the slab's size wasn't varied for this case."], "reacting_bonds": {"site_and_mechanism": "with the ligand's C brought to an Ir atom bonded to nine Ir and one N", "bonds_to_break": ["N66–C65"], "pairs_that_the_search_drew_together": ["C65–Ir49"], "bonds_free_to_break_or_stay": ["N66–Ir49", "N66–Ir52"]}, "outcome": "One saddle was found on the path.", "values": [{"quantity": "barrier", "definition": "The energy of the saddle less that of the surface before the step.", "eV": {"r²SCAN+rVV10": 1.66, "rev-vdW-DF2": 1.57, "RPBE": 1.59}, "agreement": "The slab's 2 methods with dispersion span 0.09 eV, or 5% of r²SCAN+rVV10's value.", "zero_point_term_to_add_eV": {"r²SCAN+rVV10": -0.12}}, {"quantity": "reverse barrier", "definition": "The energy of the saddle less that of the path's end.", "eV": {"r²SCAN+rVV10": 1.99, "rev-vdW-DF2": 1.87, "RPBE": 1.93}, "agreement": "The slab's 2 methods with dispersion span 0.12 eV, or 6% of r²SCAN+rVV10's value.", "zero_point_term_to_add_eV": {"r²SCAN+rVV10": -0.06}}, {"quantity": "reaction energy", "definition": "The energy of the path's end less that of the surface before the step. It's negative where the step releases energy. The product is the minimum in which this path ends, and may not be the lowest.", "eV": {"r²SCAN+rVV10": -0.33, "rev-vdW-DF2": -0.3, "RPBE": -0.33}, "agreement": "The slab's 2 methods with dispersion agree on the sign, and span 0.03 eV, or 9% of r²SCAN+rVV10's value. RPBE, without dispersion, has the same sign as r²SCAN+rVV10.", "zero_point_term_to_add_eV": {"r²SCAN+rVV10": -0.07}}, {"quantity": "reaction energy to the lowest product found", "definition": "The same equation's energy, to the lowest product of a separate search over sites and conformers, which a learned potential proposed and DFT relaxed. No path to that product was calculated. This case's series take this value. Its route or site, before it relaxed: with the ligand's C brought to an Ir atom bonded to nine Ir. In it C65 is bonded to H68, H70, H69 and Ir64; N66 is bonded to C67, Ir53, Ir52 and Ir49.", "eV": {"r²SCAN+rVV10": -0.56, "rev-vdW-DF2": -0.51, "RPBE": -0.57}, "agreement": "The slab's 2 methods with dispersion agree on the sign, and span 0.05 eV, or 9% of r²SCAN+rVV10's value. RPBE, without dispersion, has the same sign as r²SCAN+rVV10."}], "rate_constants": {"about": "log₁₀ of rates in s⁻¹ over one saddle at one site, by harmonic transition-state theory. Each takes its method's energies, and r²SCAN+rVV10's quantum vibrations of the atoms that the zero-point terms cover, with those under 50 cm⁻¹ raised to that. The spread is that of the methods with dispersion. It isn't the whole error, since tunnelling, other paths, anharmonic motion and the other atoms' entropy are left out. None is given where a barrier is too low for the theory, or from a molecule that the method binds by under 3kT. They haven't been checked against measurements, and aren't rates of growth or etching.", "tables": [{"of": "From the surface before the step over the saddle.", "rates": [{"celsius": 100, "log10_per_second": {"r²SCAN+rVV10": -7.9, "rev-vdW-DF2": -6.7, "RPBE": -7.0}, "spread_in_decades": 1.2}, {"celsius": 200, "log10_per_second": {"r²SCAN+rVV10": -3.4, "rev-vdW-DF2": -2.4, "RPBE": -2.7}, "spread_in_decades": 1.0}, {"celsius": 300, "log10_per_second": {"r²SCAN+rVV10": -0.4, "rev-vdW-DF2": 0.4, "RPBE": 0.1}, "spread_in_decades": 0.8}, {"celsius": 400, "log10_per_second": {"r²SCAN+rVV10": 1.7, "rev-vdW-DF2": 2.4, "RPBE": 2.2}, "spread_in_decades": 0.7}]}, {"of": "Backwards from the path's end over the saddle.", "rates": [{"celsius": 100, "log10_per_second": {"r²SCAN+rVV10": -13.9, "rev-vdW-DF2": -12.2, "RPBE": -13.0}, "spread_in_decades": 1.7}, {"celsius": 200, "log10_per_second": {"r²SCAN+rVV10": -8.4, "rev-vdW-DF2": -7.0, "RPBE": -7.7}, "spread_in_decades": 1.4}, {"celsius": 300, "log10_per_second": {"r²SCAN+rVV10": -4.8, "rev-vdW-DF2": -3.6, "RPBE": -4.2}, "spread_in_decades": 1.2}, {"celsius": 400, "log10_per_second": {"r²SCAN+rVV10": -2.2, "rev-vdW-DF2": -1.3, "RPBE": -1.7}, "spread_in_decades": 0.9}]}]}, "states": {"about": "All of these are r²SCAN+rVV10's, unless a key names another method. An atom's number is its place in the cell, and a bonded neighbour is any atom within about 1.3 times the sum of the covalent radii, which at a saddle can be a mere contact. Energies count from the surface before the step, with any arriving gas far away. An imaginary wavenumber is from DFT's curvature along a direction that the optimiser's model gave, so its size is a lower limit. A d band's centre is taken from 10 eV below the Fermi level to 5 eV above. The dipole is the whole cell's, and is positive where its positive end is on top.", "in_order": [{"state": "the surface before the step", "is": "a minimum", "energy_eV": 0.0, "lengths_Å": {"N66–C65": 1.47, "C65–Ir49": 3.1, "N66–Ir49": 2.12, "N66–Ir52": 2.12}, "bonded_neighbours_Å": {"Ir49": "N66 2.12, 9 Ir at 2.65 to 2.78", "Ir52": "N66 2.12, 9 Ir at 2.65 to 2.78", "C65": "H69 1.09, H70 1.09, H68 1.10, N66 1.47", "N66": "C67 1.47, C65 1.47, Ir52 2.12, Ir49 2.12"}, "bader_charges_e": {"Ir49": 0.12, "Ir52": 0.12, "C65": 0.34, "N66": -0.98}, "work_function_eV": 4.6, "d_band_centres_from_the_fermi_level_eV": {"Ir49": -2.46, "Ir52": -2.45}, "dipole_e_Å": 0.59}, {"state": "the path's start", "is": "a minimum", "energy_eV": -0.01, "lengths_Å": {"N66–C65": 1.47, "C65–Ir49": 2.95, "N66–Ir49": 3.01, "N66–Ir52": 2.12}, "other_bonds_since_the_reactants": "Ir53–N66 formed"}, {"state": "the saddle", "is": "a saddle", "energy_eV": 1.66, "lengths_Å": {"N66–C65": 2.07, "C65–Ir49": 2.24, "N66–Ir49": 2.71, "N66–Ir52": 1.99}, "imaginary_wavenumber_per_cm": 770, "bonded_neighbours_Å": {"Ir49": "C65 2.24, 9 Ir at 2.69 to 2.78", "Ir52": "N66 1.99, 9 Ir at 2.70 to 2.78", "C65": "H68 1.08, H69 1.08, H70 1.12, Ir49 2.24", "N66": "C67 1.46, Ir52 1.99, Ir53 1.99"}, "bader_charges_e": {"Ir49": 0.08, "Ir52": 0.16, "C65": -0.13, "N66": -0.83}, "work_function_eV": 4.66, "dipole_e_Å": 0.55, "other_bonds_since_the_reactants": "Ir53–N66 formed"}, {"state": "the path's end", "is": "a minimum", "energy_eV": -0.33, "lengths_Å": {"N66–C65": 3.44, "C65–Ir49": 2.11, "N66–Ir49": 3.4, "N66–Ir52": 2.01}, "bonded_neighbours_Å": {"Ir49": "C65 2.11, 9 Ir at 2.68 to 2.78", "Ir52": "N66 2.01, 9 Ir at 2.68 to 2.79", "C65": "H70 1.09, H68 1.09, H69 1.09, Ir49 2.11", "N66": "C67 1.46, Ir53 2.01, Ir52 2.01, Ir56 2.01"}, "bader_charges_e": {"Ir49": 0.09, "Ir52": 0.15, "C65": -0.15, "N66": -0.96}, "work_function_eV": 4.84, "dipole_e_Å": 0.45, "other_bonds_since_the_reactants": "Ir53–N66 and Ir56–N66 formed"}]}, "structures": {"about": "Positions in Å of the reacting groups and the atoms that hold them, with the vacuum along +z. The slab is periodic in its plane, so two bonded atoms may be printed a cell apart. The minima and saddles are r²SCAN+rVV10's.", "the path's start": "Ir49 -0.06 6.29 12.53; Ir52 1.39 3.93 12.69; Ir53 2.71 6.23 12.69; Ir56 4.13 3.88 12.54; C65 1.00 5.69 15.22; N66 2.02 5.09 14.35; C67 3.03 4.51 15.25; H68 0.55 4.91 15.85; H69 1.45 6.47 15.84; H70 0.18 6.16 14.65", "the saddle": "Ir49 -0.05 6.29 12.63; Ir52 1.38 3.90 12.69; Ir53 2.73 6.25 12.68; Ir56 4.13 3.88 12.55; C65 0.23 6.13 14.85; N66 1.91 5.16 14.14; C67 2.54 4.79 15.40; H68 -0.05 5.23 15.38; H69 0.87 6.82 15.38; H70 -0.71 6.67 14.58", "the path's end": "Ir49 -0.05 6.29 12.68; Ir52 1.33 3.89 12.65; Ir53 2.72 6.29 12.65; Ir56 4.10 3.89 12.65; C65 -0.16 6.36 14.79; N66 2.71 4.70 13.87; C67 2.76 4.67 15.33; H68 -0.19 5.34 15.17; H69 0.71 6.89 15.17; H70 -1.07 6.88 15.11"}, "run_times": ["search for the lowest product with the learned potential PET-MAD and D3(BJ), 2 runs (73 to 74 atoms): 247 to 283 s each on 16 vCPUs (AMD EPYC, Intel Xeon).", "first guesses at the step's saddles with the learned potential PET-MAD and D3(BJ), 2 runs (73 to 74 atoms): 259 to 277 s each on 16 vCPUs (AMD EPYC, Intel Xeon).", "relaxations with a learned potential, and not DFT, 2 runs (73 atoms): 12 to 20 s each on one shared H100.", "checks of the proposed structures with the learned potential PET-MAD and D3(BJ), 3 runs (73 to 74 atoms): 20 to 72 s each on 8 vCPUs (AMD EPYC).", "r²SCAN+rVV10 relaxation in our DFT code, with the learned potential PET-MAD choosing the steps, 10 runs (64 to 73 atoms): 104 to 517 s each on 16 vCPUs (AMD EPYC, Intel Xeon).", "r²SCAN+rVV10 single point in our DFT code, with a search for lower electronic states, 13 runs (64 to 73 atoms): 474 to 2,546 s each on 16 vCPUs (AMD EPYC, AMD EPYC 9755, Intel Xeon, Intel Xeon Platinum 8488C).", "r²SCAN+rVV10 relaxation of a molecule in our DFT code, with the learned potential PET-MAD choosing the steps (10 atoms): 24 s on 8 vCPUs (AMD EPYC).", "r²SCAN+rVV10 single point of a molecule in our DFT code, with a search for lower electronic states (10 atoms): 22 s on 8 vCPUs (AMD EPYC).", "search for the step's paths with the learned potential PET-MAD and D3(BJ) (73 atoms): 1,396 s on 16 vCPUs (AMD EPYC).", "searches for saddles and their ends with a learned potential, and not DFT, 3 runs (73 atoms): 12 to 187 s each on one shared H100.", "turning groups about their bonds, with no energies: 2 s on 4 vCPUs (AMD EPYC).", "r²SCAN+rVV10 search for saddles and their ends in our DFT code, with the learned potential PET-MAD choosing the steps (73 atoms): 5,451 s on 16 vCPUs (Intel Xeon).", "rev-vdW-DF2 single point in our DFT code, with a search for lower electronic states, 2 runs (73 atoms): 382 to 1,047 s each on 16 vCPUs (AMD EPYC, Intel Xeon).", "RPBE single point in our DFT code, with a search for lower electronic states, 2 runs (73 atoms): 314 to 408 s each on 16 vCPUs (AMD EPYC, Intel Xeon).", "rev-vdW-DF2 single points on 2 structures in our DFT code, with a search for lower electronic states (73 atoms): 1,234 s on 16 vCPUs (Intel Xeon).", "RPBE single points on 2 structures in our DFT code, with a search for lower electronic states (73 atoms): 635 s on 16 vCPUs (AMD EPYC).", "r²SCAN+rVV10 force constants by finite differences in our DFT code, 3 runs (73 atoms): 2,114 to 5,722 s each on 16 vCPUs (AMD EPYC, Intel Xeon)."]}